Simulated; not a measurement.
{"film": "amorphous In–Ga–Zn oxide (In:Ga:Zn = 1:4:1)", "defect": "one added H", "series": "Added H atoms in amorphous In–Ga–Zn oxide (In:Ga:Zn = 1:4:1), from site to site", "method": "Plane-wave PAW DFT in our DFT code, at the one k-point (¼, ¼, ¼) and at the film's own fixed lattice. r²SCAN found the structures, with the middle of a smooth cutoff at 330 eV in the searches and then at 540 eV. HSE06, DD-PBE0 and HISS are single points at those structures, at 510 eV. DD-PBE0 has 1/ε∞ = 0.294 of exact exchange, by the film's calculated ε∞, and HISS is a double range-separated hybrid. An even number of electrons was relaxed without spin, and then tested for a lower magnetic state in r²SCAN, but in the hybrids only at saddles with a narrow gap. \"HSE06, relaxed\" is no single point, but has each structure converged again in HSE06. At each charge DFT relaxed starting structures about the site, and for a full shell that stayed there a learned potential proposed more. The lowest form at the site was taken, which needn't be the lowest in the cell. Where hops were searched, it then settled, step by step, into any lower minimum that it reaches with its electrons kept, either over less than 0.2 eV or, if that minimum is no hop away, by a way no higher than its lowest hop. Values are for the settled form unless they say otherwise. H was searched throughout one sphere, of radius 3.5 Å about an O, so its forms lie at different places. At +1 it's a hydroxyl. At −1 it was searched as H⁻ on metal, and separately as a hydroxyl beside two electrons that metals trap within 4.2 Å of the H, and a level takes the lower of those in each method unless it says otherwise. That second search mostly began by drawing two metals together as the O between them made way. It had no learned potential, hops or settling, so how fast its form arises is unknown, and charge 0 wasn't started from it. A formation energy has the Fermi level at the conduction edge, counts O from ½O₂ and H from ½H₂ at rest, and has Kumagai and Oba's correction for a charge's images. A level (q/q′) is the Fermi level at which those charges tie. Levels are counted from the same method's conduction edge in the perfect cell, with its atoms at rest, so a negative one is in the gap and a positive one in the band. That edge is at Γ, from a 2×2×2 mesh. Electrons that spread over more than a quarter of the atoms are the band's, and give no value. Atoms' shares and charges, lengths and harmonic wavenumbers are r²SCAN's. A free energy adds the ideal gas and three modes for each atom that comes or goes, and no other change in the film's vibrations or edges. To see whether the glass itself had relaxed, each full shell's form was undone, with any missing O put back in the best of up to 25 holes. A form one hop away wasn't, and may include such a gain. It's the end of one of the lowest few hops, and others may end lower. In, Ga and Zn count as bonded to O within 2.65, 2.35 and 2.5 Å, and to H within 2.45, 2.2 and 2.25. A bond to O is broken or made if it passes that by 0.15 Å on both sides. Coordinates are in Å from the O, the vacant site, the H or the middle of two H.", "film's_making": "The film is modelled by 8 cubic, periodic and stoichiometric cells of 174 atoms, with no surface and no hydrogen of their own. A learned potential cooled each from a melt, at 10 K/ps from 1,900 to 700 K, at no pressure. r²SCAN relaxed the cells to zero pressure, though a cube keeps a shear stress of about 1 GPa, and aged them: it put a vacancy (neutral, and +2) or a proton at each O, or a hydride beside each metal atom, relaxed, undid that and relaxed again, and kept any form that was over 0.04 eV lower with no O–O or metal–metal bond. A wider search can still find lower ones. A sputtered or ALD film isn't made so, and its structure may differ.", "known_errors": "At 34 sites r²SCAN's search was repeated with twice the effort and another seed. Of their 60 forms, 49 kept their energy within 0.05 eV. Seven came out lower, by up to 0.4 eV (about 30% of r²SCAN's gap), and four higher, by up to 0.75. Forms in five compositions were relaxed again in cells eight times as large, in r²SCAN at the lower cutoff and with no new search. Some bare vacancies then gave their electrons to the band, and fell by 0.4 to 1.5 eV (30% of r²SCAN's gap or more), so the small cell can hold forms that a film wouldn't. They were all three neutral ones whose filled level lay within 0.3 eV of the conduction edge, three of 13 from there to 0.7, and seven of nine at +1 within 0.6, but none of 13 deeper forms. With electrons kept at the defect, 39 levels moved by 0.05 eV (root mean square; 4% of that gap), and 81 formation energies by 0.06, but 20 others, in which more than five atoms move over 0.5 Å, by 0.18 (15%). At the same structures, 16 r²SCAN levels differed in VASP by 0.04 eV, and 40 formation energies by 0.07 (root mean squares; 3 and 5% of the gap). From each method's conduction edge, 29 levels lay on average 0.57 eV higher in r²SCAN than in the RPA with G₀W₀'s edge, and 0.40 higher in HSE06 (19 and 14% of G₀W₀'s gap). DD-PBE0's and HISS's differed from the RPA's by 2 and 5% of it (root mean squares), though their gaps are 17% wider. Those tests were made before the hydroxyl was searched at −1. With about twice the starts its energy stayed within 0.05 eV at 17 of 24 sites, fell at six, by up to 0.3 eV (about 25% of r²SCAN's gap), and rose at one, by 0.4. A site then also starts from the whole cell's other minima, which lowered about one in eight, by a median of 0.3 eV and up to 1.2. Others may be missed by as much. In cells eight times as large, 20 forms with two electrons trapped beside one H were relaxed again too. Five of the nine whose filled level lay over r²SCAN's conduction edge or within 0.3 eV of it gave them to the band, but none of 11 deeper ones. With their electrons kept, their levels moved by 0.05 eV (root mean square; 3% of r²SCAN's gap). With the hydroxyl, 13 r²SCAN levels differed in VASP by 0.02 eV (2% of the gap), and 11 lay on average 0.57 eV over the RPA's, HSE06's 0.36 over, DD-PBE0's 0.04 under and HISS's 0.06 over (19, 12, 1 and 2% of G₀W₀'s gap). The correction for images puts its whole charge at the H, which by a model of two point charges lowers its level by about 0.02 eV.", "lab_check": "We found no measured thermodynamic level or formation energy of this defect in an amorphous film, so those and their trends with composition are unchecked. r²SCAN and HSE06 make H a shallow donor in crystalline ZnO, In₂O₃ and β-Ga₂O₃, as H or muonium is observed to be, while DD-PBE0 and HISS put its (+1/−1) level 0.3 eV under β-Ga₂O₃'s conduction edge. In dense amorphous InGaZnO₄ each method makes the lowest H⁺ stabler than the lowest H⁻ up to the conduction edge, in all eight cells, and in HSE06 no neutral atom was stable at any of 58 sites, as measured carriers and muons imply. A hydroxyl beside two trapped electrons, which was searched after that check, is stabler than the cell's lowest H⁺ at the edge in one of them in DD-PBE0 and HISS, and in none in r²SCAN or HSE06. With no bar set, H⁻'s filled level there (at the 50 or so sites where it stood out from the valence band) was on average 27% shallower in HSE06 than a measured state that grows with H but may be OH's, and 3 to 6% deeper in HISS and DD-PBE0. Five of hydrogen's harmonic wavenumbers in crystalline ZnO and In₂O₃ were 5.3% from measured ones in r²SCAN (root mean square, with the stretches' anharmonicity taken out), which just misses our bar of 5%. HSE06's gap of amorphous InGaZnO₄ is 21% under measured ones, and DD-PBE0's and HISS's are 8 to 9% over.", "cell": {"atoms": "In12 Ga48 Zn12 O102", "side_Å": 12.95, "film's_density_g/cm³": 5.53}, "site": "cell 3, site 72, an O that was chosen at random, apart from its cell's others", "cell's_gap_eV": {"r²SCAN": 1.98, "HSE06": 3.14, "DD-PBE0": 4.28, "HISS": 4.07, "HSE06, relaxed": 3.17}, "calculated_static_permittivity_in_the_correction": 11.9, "charges": [{"charge": "+1", "starting_structures": "54, of which 8 went to another place or bonding", "hydrogen_is": "a hydroxyl", "hydrogen": [{"nearest_O_Å": 0.989, "next_O_Å": 1.92, "between_those_O_Å": 2.88, "nearest_O's_metals": "Ga at 2.08 Å (5 O), In at 2.18 Å (5 O), In at 2.38 Å (6 O)", "Bader_charge_e": 0.61}], "from_the_chosen_site_Å": 2.85, "film's_change": {"furthest_move": "O by 0.32 Å"}, "atoms_within_3.5_Å_xyz": "H 0.00 0.00 0.00; O 0.10 0.25 0.95; O -0.44 -0.92 -1.62; Ga -1.78 -0.35 1.59; Zn 0.92 -2.11 -1.09; In -0.23 2.40 1.05; O 1.66 -2.08 0.62; In 2.35 -0.28 1.52; O -2.34 1.34 0.80; O -1.22 -2.23 1.28; O -0.40 2.76 -0.93; O 3.04 1.07 -0.02; Zn 0.65 -0.27 -3.28; Zn -3.08 0.98 -0.95; O 1.63 1.32 -2.64; O 2.42 -1.17 -2.17; Ga -1.84 -2.01 -2.15", "H's_wavenumbers_cm⁻¹": [3301, 1069, 934], "formation_energy_eV": {"r²SCAN": -0.33, "HSE06": -0.08, "DD-PBE0": 0.4, "HISS": 0.3, "HSE06, relaxed": -0.06}, "of_which_the_images'_correction_in_r²SCAN_eV": 0.14, "to_add_for_a_free_energy_eV": {"for its H, against 0.05 bar of H₂": {"100 °C": 0.45, "250 °C": 0.57}}}, {"charge": "0", "searched_without": "any start from the hydroxyl beside trapped electrons, which with one electron may be a form too, and the lowest", "starting_structures": "2, of which 2 gave electrons to the conduction band", "no_form": "r²SCAN found none here, and the hybrids weren't tried."}, {"charge": "−1", "searched_as": "H⁻ on metal", "starting_structures": "45, of which 9 went to another place or bonding and 4 gave electrons to the conduction band", "hydrogen_is": "H on metal", "hydrogen": [{"nearest_O_Å": 2.581, "its_metals": "Ga at 1.56 Å (4 O)", "Bader_charge_e": -0.4}], "from_the_chosen_site_Å": 2.39, "film's_change": {"furthest_move": "O by 0.50 Å"}, "atoms_within_3.5_Å_xyz": "H 0.00 0.00 0.00; Ga -0.55 1.30 -0.66; O 0.99 -2.27 0.73; O -2.47 0.84 -0.23; O 1.27 2.24 -0.52; Zn 0.21 -2.55 -0.97; O -0.55 1.13 -2.54; O 1.97 0.50 1.98; O -1.55 -1.81 -1.80; O -1.13 -0.94 2.61; Ga 2.62 1.55 0.51; O 1.28 -1.64 -2.36; Ga -0.28 -2.46 2.04; O 3.26 -0.11 -0.30; Zn -3.07 -0.87 -0.91; O -1.25 1.79 2.53; O -1.06 3.15 -0.44; In 2.75 -1.42 1.34; Ga -2.72 1.40 1.48; In -0.35 -0.79 -3.35", "H's_wavenumbers_cm⁻¹": [1926, 792, 558], "highest_filled_Kohn–Sham_level_with_over_8%_on_H,_where_near_or_over_the_valence_edge_eV": {"r²SCAN": -1.4, "HSE06": -2.34, "DD-PBE0": -3.44, "HISS": -3.18, "HSE06, relaxed": -2.31}, "formation_energy_eV": {"r²SCAN": 0.89, "HSE06": 0.77, "DD-PBE0": 0.31, "HISS": 0.47, "HSE06, relaxed": 0.75}, "of_which_the_images'_correction_in_r²SCAN_eV": 0.12, "to_add_for_a_free_energy_eV": {"for its H, against 0.05 bar of H₂": {"100 °C": 0.32, "250 °C": 0.44}}}, {"charge": "−1", "searched_as": "a hydroxyl beside two trapped electrons", "starting_structures": "94, of which 25 gave electrons to the conduction band, 15 went to another place or bonding and 1 trapped their charge elsewhere in the film. The structure given was relaxed from a minimum of another search in this cell", "hydrogen_is": "a hydroxyl", "hydrogen": [{"nearest_O_Å": 0.992, "next_O_Å": 1.8, "between_those_O_Å": 2.77, "nearest_O's_metals": "Ga at 1.88 Å (4 O), Zn at 1.94 Å (4 O), Zn at 2.48 Å (5 O)", "Bader_charge_e": 0.63}], "trapped_electrons": {"of_the_highest_filled_level": "Ga with 3 O has 20% (and gains 0.64 e), Ga with 3 O has 18% (and gains 0.59 e)", "closest_of_those_metals": "Ga–Ga at 2.47 Å, against 3.13 in the perfect film"}, "from_the_chosen_site_Å": 2.7, "film's_change": {"furthest_move": "O by 3.44 Å", "move_over_0.5_Å": "10 O, 5 Ga, 1 In and 1 Zn", "bonds_broken": "1 In–O, 7 Ga–O and 1 Zn–O", "bonds_made": "3 In–O, 6 Ga–O and 1 Zn–O"}, "atoms_within_3.5_Å_xyz": "H 0.00 0.00 0.00; O 0.01 -0.58 -0.81; O 0.38 0.73 1.60; Zn 1.48 -1.79 -0.46; Ga -1.48 -1.51 -1.50; Ga -1.44 0.21 2.19; O -1.03 -1.72 1.90; O -2.49 0.06 -1.63; Zn 1.24 0.22 -2.81; O -2.02 1.94 1.46; O 2.56 -1.58 1.00; Zn -2.69 1.72 -0.29; O 1.90 1.81 -1.92; In 2.53 0.19 2.06; In 0.17 2.81 1.72; O 2.77 -0.75 -1.68", "H's_wavenumbers_cm⁻¹": [3174, 1067, 829], "trapped_electrons'_Kohn–Sham_level_eV": {"r²SCAN": -1.51, "HSE06": -2.3, "DD-PBE0": -3.34, "HISS": -3.0, "HSE06, relaxed": -2.31}, "formation_energy_eV": {"r²SCAN": 0.65, "HSE06": 0.53, "DD-PBE0": 0.12, "HISS": 0.4, "HSE06, relaxed": 0.52}, "of_which_the_images'_correction_in_r²SCAN_eV": 0.08, "relaxed_at_+1,_in_r²SCAN_at_the_lower_cutoff": {"over_the_form_given_at_+1_eV": 2.2, "film's_furthest_atom_from_its_first_place_Å": 3.27}}], "level_(+1/−1)_from_the_conduction_edge_eV": {"r²SCAN": 0.49, "HSE06": 0.31, "DD-PBE0": -0.14, "HISS": 0.05, "HSE06, relaxed": 0.29}, "that_level_with_each_form_at_−1_eV": {"searched as H⁻ on metal": {"r²SCAN": 0.61, "HSE06": 0.43, "DD-PBE0": -0.04, "HISS": 0.09, "HSE06, relaxed": 0.4}, "searched as a hydroxyl beside two trapped electrons": {"r²SCAN": 0.49, "HSE06": 0.31, "DD-PBE0": -0.14, "HISS": 0.05, "HSE06, relaxed": 0.29}}, "stable_charge_at_the_conduction_edge,_before_any_hop": {"r²SCAN": "+1", "HSE06": "+1", "DD-PBE0": "−1", "HISS": "+1", "HSE06, relaxed": "+1"}, "those_methods_agree_on_it": false, "notes": ["In the second form at −1, the film doesn't go back once the defect is undone, but in r²SCAN stays 2.43 eV over where it began."], "note_on_the_runs": "A run of rough relaxations has up to four, with the time of all and the steps of the longest.", "run_times": ["rough r²SCAN relaxations of a search, in our DFT code, 58 runs (174 to 175 atoms): 65 to 2,800 s each on 4 vCPUs (AMD EPYC, Intel Xeon).", "relaxations with a learned potential, and not DFT, 2 runs (175 atoms): 5 to 6 s each on one shared H100.", "r²SCAN relaxation and single point, in our DFT code, 5 runs (174 to 175 atoms): 173 to 354 s each on 8 vCPUs (AMD EPYC, Intel Xeon).", "single points in HSE06, DD-PBE0, HISS, with the search for lower states, in our DFT code, 3 runs (175 atoms): 42 to 65 s each on one H100.", "HSE06 relaxation and single point, in our DFT code, 3 runs (175 atoms): 23 to 28 s each on one H100.", "r²SCAN force constants by finite differences, in our DFT code, 3 runs (175 atoms): 228 to 1,266 s each on 8 vCPUs (AMD EPYC, Intel Xeon).", "the molecule H₂ in each method, in our DFT code (2 atoms): 68 s on one H200.", "single points in HSE06, DD-PBE0, HISS, with the search for lower states, in our DFT code (174 atoms): 748 s on 16 vCPUs (AMD EPYC).", "HSE06 relaxation and single point, in our DFT code (174 atoms): 477 s on 16 vCPUs (AMD EPYC).", "single points in r²SCAN, HSE06, DD-PBE0, HISS, with the search for lower states, in our DFT code (174 atoms): 3,505 s on 32 vCPUs (Intel Xeon).", "single points in HSE06, with the search for lower states, in our DFT code (174 atoms): 40 s on one H100."]}